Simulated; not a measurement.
{"formula": "Ho2Mo3Si4", "space_group": "P2_1/c", "property": "Bader charges", "method": {"name": "r²SCAN, with Bader's analysis of the density", "program": "our DFT code", "known_error": "In our tests on ten compounds of lanthanides with 4f in the core, our DFT code's charge on the lanthanide was 0.03 to 0.08 e higher than VASP's, and no other element's differed by more."}, "notes": ["Sites are numbered by element in the order of the structure's list, and are given only where an element's atoms differ by 0.05 e or more.", "A Bader charge is not an oxidation state: in a salt it's usually smaller, and in an alloy it also counts how the atoms share the space.", "Our own script averages the atoms' charges, and gives any maximum of the density on a bond between two like atoms of a non-metal or metalloid to those atoms.", "Electrons between the atoms, as in an electride, count as an atom's unless the density has a maximum there.", "The remaining notes are on the crystal's structure and ground state.", "A real form can lie above another if it is made at high pressure or temperature. DFT can also misrank two forms, as r²SCAN puts rutile above anatase, and hcp Co above bcc.", "Ho is calculated as trivalent, with its 4f electrons held in the core, so their moment and levels are left out. Its PAW file is pslibrary's, regenerated with an added f projector that was set by agreement with VASP."], "caution": "The crystal's structure or ground state is in some doubt; see the notes after the results.", "values": {"mean_charges_e": {"Ho": 1.45, "Mo": 0.19, "Si": -0.87}, "charges_of_unlike_sites_e": {"Mo1": 0.26, "Mo2": 0.16, "Si1": -0.8, "Si2": -0.94}, "mean_basin_volumes_Å3": {"Ho": 14.9, "Mo": 16.6, "Si": 17.4}}, "structure": {"cell": {"a": 6.826, "b": 6.887, "c": 6.707, "beta": 108.86}, "sites": [["Ho", "4e", 0.3086, 0.1701, 0.4375], ["Mo", "2a", 0, 0, 0], ["Mo", "4e", 0.2506, 0.6629, 0.2514], ["Si", "4e", 0.0048, 0.6312, 0.8723], ["Si", "4e", 0.4104, 0.5445, 0.6321]], "relaxed_in": "r²SCAN", "starting_structure": "a calculated one from the Materials Project"}, "ground_state": {"method": "r²SCAN", "program": "our DFT code", "energy_above_hull_meV_per_atom": 6, "magnetic_order_without_4f_moments": "none"}, "notes_on_the_results": {"notes": ["The remaining notes are on the crystal's structure and ground state.", "The crystal lies 6 meV per atom above another structure of this formula, one built by analogy with a form of Lu₂Mo₃Si₄, in space group Pnma."]}, "run_times": {"this_property": ["Our DFT code, r²SCAN single point with Bader charges (18 atoms, 336 k-points): 29 s on 16 vCPUs (AMD EPYC)."]}}